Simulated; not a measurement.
{"formula": "RbUO2(NO3)3", "space_group": "R-3c", "property": "refractive index and optical absorption", "method": {"name": "r²SCAN by independent particles, moved to HSE06's gap, without excitons, local fields, phonons or spin–orbit coupling", "program": "dft", "known_error": "In our tests on 54 crystals with direct gaps over 1.2 eV, it missed the refractive index measured below the gap by 3% on average, while Abbe numbers were about a quarter too high, and absorption near the edge was often only half the measured."}, "notes": ["The nitrate ion also absorbs light near 4.1 eV, by an excitation within the ion, which a band gap leaves out (in water at 303 nm: Holliman et al., 2017, Sci. Rep. 7, 11105).", "The onsets share the error of HSE06's gap.", "The remaining notes are on the crystal's structure and ground state.", "Where empty 5f levels set the gap, that in r²SCAN can be far narrower than a hybrid functional's, and we haven't tested it against measurement.", "With spin–orbit coupling a gap in r²SCAN is usually too narrow, so it needn't be nearer the real one than the gap without."], "caution": "Some of these results are doubtful; see the notes after them.", "structure": {"cell": {"a": 9.425, "c": 18.851}, "sites": [["Rb", "6b", 0, 0, 0], ["U", "6a", 0, 0, 0.25], ["N", "18e", 0.3096, 0, 0.25], ["O", "12c", 0, 0, 0.1563], ["O", "18e", 0.4381, 0, 0.25], ["O", "36f", 0.0302, 0.4951, 0.911]], "relaxed_in": "r²SCAN", "starting_structure": "a measured one from the Crystallography Open Database"}, "values": {"refractive_index_at_long_wavelengths": 1.65, "electronic_permittivity": 2.72, "refractive_index_at_589_nm": 1.67, "refractive_index_at_589_nm_by_polarisation": {"across c": 1.73, "along c": 1.56}, "birefringence_at_long_wavelengths": 0.153, "birefringence_at_589_nm": 0.171, "abbe_number": 38, "onset_of_direct_absorption_at_1_per_μm_eV": 4.93, "onset_above_band_gap_eV": 0.0, "onset_of_direct_absorption_at_10_per_μm_eV": 5.5, "direct_absorption_at_589_nm_per_μm": 0, "efficiency_of_an_ideal_solar_cell_0.5_μm_thick_by_direct_absorption_percent": 0.0}, "ground_state": {"method": "r²SCAN", "program": "dft", "energy_above_hull_meV_per_atom": 0, "magnetic_order": "none"}, "notes_on_the_results": {"notes": ["Every transition is moved up by 1.88 eV, which makes the least direct gap 4.93 eV, as in HSE06. That is also its band gap.", "The transition across r²SCAN's least direct gap, at Γ, is forbidden or nearly so: its Kane energy 2|p|²/m is under 0.01 eV. The first transition at that point whose mean Kane energy is 1 eV or more lies 2.08 eV higher.", "Some polarisation reaches 1 per μm at 4.93 eV, and at 5.01 eV all of them do, a spread of 0.08 eV. By axis, it is first reached at 4.93 eV across c and 5.01 eV along c.", "Up to 12 eV, the mean ε₂, smoothed by 0.1 eV, has 6 peaks, of which the lowest in energy and the most prominent are 2.7 at 5.6 eV, 4.4 at 7.7 eV, 3.2 at 9.8 eV and 1.9 at 10.6 eV.", "Local fields, which are strong in a molecule or a molecular ion, would lower the index most along its bonds, and can halve the birefringence. With an empty 5f shell, the real absorption can begin far under HSE06's gap. UO₃'s begins about 1 eV under it (Wei et al., Chem. Sci. 16, 6744, 2025), and uranyl salts absorb from 2.5 eV (Skrodzki et al., Sci. Rep. 8, 11629, 2018), though our HSE06 gives UO₂F₂ a gap of 5.0 eV. If p, d or f levels of uranium form a band edge, spin–orbit coupling mixes them, which can brighten a weak or forbidden transition, though not one that parity forbids, and can shrink the spread between polarisations. r²SCAN misplaces the f levels of uranium, so the transitions from or to them are unreliable.", "Spin–orbit coupling, which is left out, narrows the least direct gap by 0.29 eV, and may move the onsets by as much.", "A uranyl group also absorbs light from about 2.5 eV (Skrodzki et al., 2018, Sci. Rep. 8, 11629), by an excitation within the group, which a band gap leaves out."]}, "run_times": {"this_property": ["HSE06 single point with band energies (32 atoms, 16 k-points, bands at 3 k-points): 1.9 min on 16 vCPUs (AMD EPYC).", "r²SCAN single point with independent-particle optics (32 atoms, 50 k-points, 229 bands, k·p interpolation between the k-points): 79 s on 4 vCPUs (AMD EPYC).", "r²SCAN single point with independent-particle optics (32 atoms, 50 k-points, 1 k-point for the optics, 76 empty bands): 46 s on 4 vCPUs (AMD EPYC).", "Together these used 38 vCPU-minutes."]}}